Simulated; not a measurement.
{"formula": "Au6ZnBi", "space_group": "P4/mmm", "property": "plasma frequency and Fermi velocity", "method": {"name": "r²SCAN", "program": "The DFT code and BoltzTraP2 26.3.1", "known_error": "In our tests on 28 metals, its plasma frequencies missed the measured ones by 13% in the median and were mostly too high, most of all in the magnets Fe and FeSn, at 1.7 and 2.6 times the measured."}, "notes": ["BoltzTraP2 interpolated the bands from 858 irreducible k-points. The sums over the Fermi surface are at 300 K, without spin–orbit coupling. The plasma frequency is Drude's, unscreened. All electrons are taken to have one mean free path λ, which isn't calculated. Correlations that make electrons heavier are left out."], "structure": {"cell": {"a": 4.161, "c": 8.619}, "sites": [["Au", "1a", 0, 0, 0], ["Au", "1b", 0, 0, 0.5], ["Au", "4i", 0, 0.5, 0.2245], ["Zn", "1c", 0.5, 0.5, 0], ["Bi", "1d", 0.5, 0.5, 0.5]], "relaxed_in": "r²SCAN", "starting_structure": "a calculated one from the Alexandria database"}, "values": {"plasma_frequency_eV": 5.82, "rms_fermi_velocity_1e5_m_per_s": 8.12, "resistivity_times_mean_free_path_1e-16_ohm_m2": 12.6, "lowest_plasma_frequency_eV": 5.12, "highest_plasma_frequency_eV": 6.14, "resistivity_times_mean_free_path_along_best_axis_1e-16_ohm_m2": 11.6, "resistivity_times_mean_free_path_along_worst_axis_1e-16_ohm_m2": 15.4}, "ground_state": {"method": "r²SCAN", "program": "dft", "energy_above_hull_meV_per_atom": 95, "magnetic_order": "none"}, "notes_on_the_results": {"notes": ["The plasma frequency is 6.14 eV in the ab plane and 5.12 along c, with a root mean square of 5.82. On their own k-mesh, these sums have 0.37 states per eV and atom at the Fermi level.", "The resistivity times λ is 11.6 × 10⁻¹⁶ Ω m² in the ab plane and 15.4 along c, with a harmonic mean of 12.6."]}, "run_times": {"this_property": ["r²SCAN single point with band energies, 2 runs (8 atoms, 294 k-points): 12 s (bands at 60 k-points) and 17 s (bands at 140 k-points) on 4 vCPUs (AMD EPYC).", "r²SCAN single point with band energies, 5 runs (8 atoms, 294 k-points): from 12 s (bands at 354 k-points) to 18 s (bands at 320 k-points) on 16 vCPUs, summing to 78 s.", "BoltzTraP2, band interpolation and Boltzmann transport, 4 runs (8 atoms, 5 bands): from 12 s (354 irreducible k-points) to 17 s (858 irreducible k-points) on 4 vCPUs (Intel Xeon), summing to 55 s.", "Together these used 26 vCPU-minutes."]}}